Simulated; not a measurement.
{"formula": "SrOsTeO6", "space_group": "P312", "property": "relaxed structure and formation energy", "method": {"name": "r²SCAN", "program": "dft", "known_error": "On oxides and halides in our tests, it missed measured formation enthalpies by 0.07 eV per atom and volumes by 1% on average. Its competing phases and elements may have used any of our builds. Put on one zero, their energies agreed within 0.13 meV per atom in nine of ten, but about one magnetic run in fifty ended in another state."}, "notes": ["A learned potential took the relaxation's first steps, and DFT finished it. No distortion of lower symmetry was looked for, except any that an order of spins or orbitals brings, so the crystal may be unstable against one.", "The values with spin–orbit coupling rest on a further run, with no atom moved and the spins started along c. All the others leave it out.", "The hull is built from a list of measured and predicted phases of these elements, in the same method. Most of those were relaxed by a learned potential and then loosely by DFT, which in a few left the potential's cell as it was.", "In our tests the cohesive energies of 22 transition metals missed by 0.4 eV per atom on average, and a compound carries its elements' errors in proportion.", "Our list of phases has no other structure of this formula, so none was compared.", "Its gap is called direct or indirect in the zone of the magnetic cell, which is twice as large as the crystal's primitive cell and folds its bands.", "Its two gaps alone don't show whether spin–orbit coupling has inverted the bands.", "With spin–orbit coupling a gap in r²SCAN is usually too narrow, unless the bands are inverted, so it needn't be nearer the real one than the gap without.", "The magnetic orders were compared without spin–orbit coupling, which is strong on Os, and can change which is lowest.", "r²SCAN can choose the wrong magnetic order, or give one to a crystal that really has none."], "caution": "Some of these results are doubtful; see the notes after them.", "values": {"formation_energy_eV_per_atom": -1.659, "energy_above_hull_meV_per_atom": 24, "cohesive_energy_eV_per_atom": 4.91, "band_gap_eV": 0.53, "gap_is_direct": false, "least_direct_gap_eV": 0.56, "density_g_per_cm3": 6.42, "volume_Å3_per_atom": 14.41, "magnetic_order": "antiferromagnetic", "kind_of_order_is_decided_in_this_method": true, "net_moment_μB_per_formula_unit": 0.0, "formation_energy_with_spin_orbit_eV_per_atom": -1.653, "band_gap_with_spin_orbit_eV": 0.34, "dimensions_of_bonding": 3, "is_polar": false, "nearest_neighbours_Å": {"Os–O": 1.98, "Te–O": 2.0, "Sr–O": 2.53}, "neighbours": {"Sr": "6 O at 2.53 Å [SrO₆ octahedron, angles 85 to 96°]", "Os": "6 O at 1.98 Å [OsO₆ octahedron, angles 80 to 94°]", "Te": "6 O at 2.00 Å [TeO₆ octahedron, angles 79 to 94°]", "O": "1 Os at 1.98 Å, 1 Te at 2.00 Å (Os–O–Te 101°) and 1 Sr at 2.53 Å"}, "lowest_mixture_of_other_formulas": [{"formula": "SrOs2O6", "space_group": "P-1", "share_of_atoms": 0.5, "formation_energy_eV_per_atom": -1.689, "structure_is_by_analogy": true}, {"formula": "SrTe3O8", "space_group": "P4_2/m", "share_of_atoms": 0.333, "formation_energy_eV_per_atom": -1.535, "structure_is_from": "the Materials Project"}, {"formula": "SrTeO4", "space_group": "Pbcn", "share_of_atoms": 0.167, "formation_energy_eV_per_atom": -1.962, "structure_is_from": "the Materials Project"}], "energy_above_that_mixture_meV_per_atom": 24}, "structure": {"cell": {"a": 5.301, "c": 5.33}, "sites": [["Sr", "1a", 0, 0, 0], ["Os", "1d", "1/3", "2/3", 0.5], ["Te", "1f", "2/3", "1/3", 0.5], ["O", "6l", 0.0026, 0.3722, 0.7012]], "relaxed_in": "r²SCAN", "before_relaxation": {"source": "a calculated one from the Alexandria database", "space_group": "P312", "cell": {"a": 5.389, "c": 5.368}, "sites": [["Sr", "1a", 0, 0, 0], ["Os", "1d", "1/3", "2/3", 0.5], ["Te", "1f", "2/3", "1/3", 0.5], ["O", "6l", 0.01, 0.3746, 0.702]]}}, "notes_on_the_results": {"notes": ["Through its 6 O, Sr shares corners with 6 Os and 6 Te. Through its 6 O, Os shares edges with 3 Te, and corners with 6 Sr. Through its 6 O, Te shares edges with 3 Os, and corners with 6 Sr.", "The formation energy is relative to fcc Sr (ferromagnetic in r²SCAN, unlike the real metal; the moments lower that metal by about 8 meV per Sr atom), hcp Os, trigonal Te and O₂ molecules.", "Without a U, the gap in r²SCAN of a compound with moments on an open d shell can be several times too narrow.", "By the formula's charges, its Os has four 5d electrons, and in an octahedron spin–orbit coupling usually leaves such an ion with no moment (J = 0). So the real crystal may well have no moments on Os, and no order of them. In our tests K₂OsBr₆ and Ba₂YIrO₆ kept their moments even with the coupling, though both are really non-magnetic (Warzanowski et al., doi:10.1103/PhysRevB.108.125120, 2023; and Hammerath et al., arXiv:1707.06027, 2017)."]}, "run_times": {"relaxation_and_ground_state": ["The learned potential PET-MAD, first guess at the structure, which DFT may not use (9 atoms): 9 s on 4 vCPUs (AMD EPYC).", "r²SCAN single point, 7 runs: from 5 s (9 atoms, 150 k-points, light settings) to 23 s (9 atoms, 7×7×7 k-mesh, spin-polarised) on 4 vCPUs, summing to 80 s.", "r²SCAN single point, 7 runs (spin-polarised): from 13 s (18 atoms, 96 k-points, light settings) to 3.2 min (36 atoms, 96 k-points) on 16 vCPUs (Intel Xeon), summing to 5.1 min.", "r²SCAN relaxation, 3 runs (spin-polarised): from 12 s (9 atoms, 150 k-points, 7 steps) to 3.6 min (36 atoms, 72 k-points, 10 steps) on 16 vCPUs (Intel Xeon), summing to 4.3 min.", "r²SCAN single point with band energies, 4 runs (18 atoms, spin-polarised): from 13 s (75 k-points, bands at 13 k-points) to 40 s (192 k-points, bands at 48 k-points) on 16 vCPUs, summing to 90 s.", "r²SCAN+SOC single point with band energies, 2 runs (18 atoms, 75 k-points): 11 s (with a search for the band edges over many further k-points) and 28 s (bands at 13 k-points) on 16 vCPUs.", "Together these used 3.2 vCPU-hours."]}}